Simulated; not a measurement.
{"formula": "Nb4V3Mo4", "space_group": "C2/m", "property": "electric field gradients and quadrupole couplings", "method": {"name": "r²SCAN", "program": "dft", "known_error": "In our tests on 74 crystals, 83 quadrupole couplings of various elements lay typically 10% from the measured ones, and within 25% four times in five, though small ones can be far off."}, "notes": ["The gradients are for atoms at rest. Vzz is the tensor's principal value of largest size. A coupling is the size of eQVzz/h, for the isotope's tabulated quadrupole moment Q (Stone, IAEA, INDC(NDS)-0833, 2021). A site's number counts its element's sites in the structure's order."], "caution": "Some of these results are doubtful; see the notes after them.", "structure": {"cell": {"a": 28.219, "b": 4.393, "c": 2.811, "beta": 94.21}, "sites": [["Nb", "4i", 0.0888, 0, 0.7214], ["Nb", "4i", 0.2751, 0, 0.1923], ["V", "2a", 0, 0, 0], ["V", "4i", 0.3658, 0, 0.8883], ["Mo", "4i", 0.1788, 0, 0.4562], ["Mo", "4i", 0.4558, 0, 0.6354]], "relaxed_in": "r²SCAN", "starting_structure": "a calculated one from the Alexandria database"}, "values": {"sites": {"Nb1": {"Vzz_1e21_V_per_m2": 0.41, "asymmetry": 0.37, "Vzz_axis": "towards a neighbouring Nb", "isotope": "93Nb", "quadrupole_coupling_size_MHz": 3.18, "highest_NQR_line_MHz": 0.525}, "Nb2": {"Vzz_1e21_V_per_m2": -2.46, "asymmetry": 0.07, "Vzz_axis": "along its bonds to Mo and V", "isotope": "93Nb", "quadrupole_coupling_size_MHz": 19.0, "highest_NQR_line_MHz": 3.17}, "V1": {"Vzz_1e21_V_per_m2": 1.06, "asymmetry": 0.27, "isotope": "51V", "quadrupole_coupling_size_MHz": 1.33, "highest_NQR_line_MHz": 0.283}, "V2": {"Vzz_1e21_V_per_m2": 0.43, "asymmetry": 0.28, "isotope": "51V", "quadrupole_coupling_size_MHz": 0.538, "highest_NQR_line_MHz": 0.114}, "Mo1": {"Vzz_1e21_V_per_m2": -1.5, "asymmetry": 0.26, "isotope": "95Mo", "quadrupole_coupling_size_MHz": 0.798, "highest_NQR_line_MHz": 0.236}, "Mo2": {"Vzz_1e21_V_per_m2": -2.13, "asymmetry": 0.73, "isotope": "95Mo", "quadrupole_coupling_size_MHz": 1.13, "highest_NQR_line_MHz": 0.313}}}, "ground_state": {"method": "r²SCAN", "program": "dft", "energy_above_hull_meV_per_atom": 70, "magnetic_order": "none"}, "notes_on_the_results": {"notes": ["At Nb1, a coarser mesh of k-points changes the gradient by 24%.", "By Löwdin's projections, Nb1's d orbitals hold 4.44 electrons, and dxy + dx²−y² − (dxz + dyz)/2 − dz² is +0.02, with z along the axis of Vzz; Nb2's d orbitals hold 4.39 electrons, and dxy + dx²−y² − (dxz + dyz)/2 − dz² is +0.05, with z along the axis of Vzz. These counts move charge from anions to cations, so they compare only between sites with like neighbours, and to about 0.03 electron. A positive imbalance makes Vzz more positive, but uneven p orbitals, which aren't counted, often outweigh it.", "At V1, V2, Mo1 and Mo2, a coarser mesh of k-points may change the gradient by up to a quarter, or by 0.04 × 10²¹ V/m² where it is small."]}, "run_times": {"this_property": ["r²SCAN single point with electric field gradients, 2 runs (11 atoms): 18 s (540 k-points) and 29 s (1,152 k-points) on 16 vCPUs.", "r²SCAN single point (11 atoms, 540 k-points): 15 s on 16 vCPUs (AMD EPYC).", "Together these used 17 vCPU-minutes."]}}